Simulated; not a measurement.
{"formula": "C4H12BKO12Sr", "space_group": "P1", "property": "large polarons", "method": {"name": "r²SCAN+rVV10, by Fröhlich's model and Feynman's solution of it, from the band masses, the Born charges and the vibrations at Γ, with the response to a field in r²SCAN", "program": "dft", "known_error": "In our tests on six simple semiconductors and halides, the electrons' coupling lay within 20% of the value that follows from measurements in five (listed by Devreese, arXiv:cond-mat/0004497) and was half of it in CuCl (whose measured phonon we took from memory), and holes, edges of d or f bands and compounds of Pb, Bi or Po weren't tested."}, "notes": ["Masses are in electron masses, at the polar phonons' energy from each band edge, and α is the Fröhlich coupling. The model leaves out short-range forces, which can trap a carrier whatever its α.", "Here k is in the reciprocal vectors of the cell that is given.", "The remaining notes are on the crystal's structure and ground state.", "The gap in r²SCAN+rVV10 is typically 20 to 30% too narrow, by our tests."], "structure": {"cell": {"a": 6.381, "b": 6.748, "c": 7.044, "alpha": 83.58, "beta": 73.29, "gamma": 75.94}, "sites": [["K", "1a", -0.0043, 0.0019, -0.0025], ["Sr", "1a", 0.3028, 0.4438, 0.1847], ["H", "1a", 0.0132, 0.7061, 0.723], ["H", "1a", 0.1225, 0.8542, 0.4184], ["H", "1a", 0.2246, 0.1017, 0.549], ["H", "1a", 0.3685, 0.89, 0.5892], ["H", "1a", 0.4797, 0.0238, 0.0085], ["H", "1a", 0.5181, 0.8896, 0.1905], ["H", "1a", 0.5756, 0.2024, 0.6861], ["H", "1a", 0.6183, 0.6329, 0.3975], ["H", "1a", 0.7045, 0.0041, 0.5832], ["H", "1a", 0.8285, 0.3869, 0.6942], ["H", "1a", 0.8387, 0.2712, 0.38], ["H", "1a", 0.9215, 0.7571, 0.4285], ["B", "1a", 0.8024, 0.483, 0.1463], ["C", "1a", 0.2039, 0.4005, 0.7325], ["C", "1a", 0.6, 0.6684, 0.7767], ["C", "1a", 0.7867, 0.4923, 0.8132], ["C", "1a", 0.9961, 0.5669, 0.8162], ["O", "1a", 0.0595, 0.7856, 0.3379], ["O", "1a", 0.2167, 0.9588, 0.5815], ["O", "1a", 0.2436, 0.3643, 0.5529], ["O", "1a", 0.3172, 0.3051, 0.848], ["O", "1a", 0.4233, 0.7201, 0.9099], ["O", "1a", 0.5025, 0.0314, 0.1371], ["O", "1a", 0.6008, 0.6102, 0.2695], ["O", "1a", 0.6402, 0.7533, 0.602], ["O", "1a", 0.7252, 0.1364, 0.6064], ["O", "1a", 0.7283, 0.3906, 0.9996], ["O", "1a", 0.9269, 0.3315, 0.2596], ["O", "1a", 0.9632, 0.6026, 0.0165]], "relaxed_in": "r²SCAN+rVV10", "starting_structure": "a measured one from the Crystallography Open Database"}, "values": {"electron_frohlich_coupling": 9.23, "electron_polaron_binding_meV": null, "electron_polaron_mass_m_e": null, "hole_frohlich_coupling": 12.7, "hole_polaron_binding_meV": null, "hole_polaron_mass_m_e": null, "mean_longitudinal_polar_phonon_meV": 47}, "ground_state": {"method": "r²SCAN+rVV10", "program": "dft", "energy_above_hull_meV_per_atom": 69, "magnetic_order": "none"}, "notes_on_the_results": {"notes": ["ε∞ is 2.43 and ε₀ is 5.38, and 1/ε∞ − 1/ε₀, as a mean over directions, is 0.226. The longitudinal polar modes that screen most lie between 15 and 175 meV. One mean stands for them only roughly.", "Electrons, at the zone-boundary point k = (0, 0.5, 0): the conductivity mass is 4.5, and α uses ⟨√m⟩² = 4.7. Summed over the polar modes, α is 9.23, and with a mean phonon of 48 meV the length √(ħ/2mω) is 4.1 Å. The polaron is bound by 569 meV, and its mass is 460. With the band's anisotropy, the coupling adds to the polaron's mass, to first order, as α = 11.45 would in a round band. By direction and band, the masses run from about 2.0 to 17 or more, so one mass stands for them only roughly. The polaron's binding and mass count as no value, since so strongly coupled a carrier may well trap itself and hop, which a large polaron's model doesn't describe.", "Holes, at the zone-boundary point k = (0, 0.5, 0): the conductivity mass is 8.7, and α uses ⟨√m⟩² = 8.5. Summed over the polar modes, α is 12.69, and with a mean phonon of 47 meV the length √(ħ/2mω) is 3.1 Å. The polaron is bound by 936 meV, and its mass is 5100. With the band's anisotropy, the coupling adds to the polaron's mass, to first order, as α = 16.58 would in a round band. By direction and band, the masses run from about 2.9 to 40 or more, so one mass stands for them only roughly. The polaron's binding and mass count as no value, since so strongly coupled a carrier may well trap itself and hop, which a large polaron's model doesn't describe. Many carriers would lie further from the edge than the band was followed, so the conductivity mass and the polaron's mass are rough.", "Each band within 0.12 eV of an edge is calculated out to 0.4 Å⁻¹ from it, and interpolated smoothly between the calculated directions. The conductivity mass is from the carriers' mean squared speed in those bands, by Boltzmann's weights. Their kT is set to two fifths of the phonons' energy, so that a parabolic band's current would be carried at that energy.", "For the coupling and the range of masses, a band is taken as a parabola in each direction, which understates α and the polaron's mass where it flattens further out. Where it doesn't reach the phonons' energy, the parabola is fitted where it comes nearest to that, and is rough. In the coupling, a split-off band counts by its Boltzmann factor at 300 K, or is left out if it's over 0.04 eV away and flat in some direction. A polaron's mass is the conductivity mass times the factor that Feynman's whole solution gives for the ellipsoid that best fits its band."]}, "run_times": {"this_property": ["r²SCAN+rVV10 finite-difference Γ-point phonons with their ground state (31 atoms, 36 k-points): 8.2 min on 16 vCPUs (AMD EPYC).", "r²SCAN DFPT permittivity and Born charges with their ground state (31 atoms, 36 k-points, further k-points of its own for the field's response): 16 s on 16 vCPUs (AMD EPYC).", "r²SCAN+rVV10 single point with band energies (31 atoms, 36 k-points, bands at 189 k-points): 27 s on 16 vCPUs (Intel Xeon).", "Together these used 2.4 vCPU-hours."]}}